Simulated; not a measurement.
{"material": "amorphous SiO₂/largely crystalline HfO₂ with an oxide layer of 75% Ge and 25% Ba", "family": "dipole layers between amorphous silica and largely crystalline hafnia", "design": {"dopant": "Ba", "codopant": "Ge", "share": 75}, "added_cations_1e14_per_cm2": {"Ba": 1.81, "Ge": 5.44}, "method": "Learned potentials made this structure. NEP89 quenched the two films, and PET-MAD relaxed them, and then, with every mass set to 25 u, melted the middle of the stack at 5000 K, held it at 3200 K for 4.5 ps, cooled it to 1400 K in 9 ps and then to 100 K, and relaxed it. r²SCAN at 500 eV (PAW, Γ point, dipole correction) then relaxed it for up to 12 steps, towards 0.12 eV/Å. Atoms tagged 0 stayed where the potentials put them, and those tagged 2 moved as one body. The undoped stacks' and crystalline oxides' values were calculated beforehand in the DFT code, with the same PAW files. A threshold shift is the vacuum step of a blank, which is the same stack with a layer of HfO₂, less this stack's.", "check_against_measurements": "This method missed its check: for six elements, differences between mean shifts were 0.32 V off, where 0.25 was allowed and predicting no change gives 0.44. That supports a large change's direction, and not its size. The other quantities are unchecked. No measured shift was compared for Ba. No measured shift was compared for Ge.", "limits": "There is no silicon channel, gate metal or fixed charge, and the layer was put at the interface by hand. The potentials have no explicit long-range electrostatics. PET-MAD's energies favour large dipoles more than r²SCAN's do, so it probably exaggerates differences between layers. The slab's free faces can set its gap. The melt's height is fixed by an assumed volume for each oxide, which the added thickness mostly repeats.", "note": "This is one small glass. Its step scatters from glass to glass by 0.6 to 1.2 V, depending on the layer, so only the mean of many is a prediction. A state's shares are as the DFT code divides it among the atoms, and another division would give other shares.", "zero_of_the_shifts": "The blank only adds HfO₂ to HfO₂, which should shift nothing, yet its vacuum step lies 0.26 ± 0.05 V from that of the stack with no layer, for an unknown cause. So the zero of these shifts is unsure by about that much, and those from the blank were mostly more negative than the measured ones.", "threshold_shift_of_all_cells_V": {"mean": -0.513, "standard_error": 0.077, "cells": 126, "mean_from_the_stack_with_no_layer": -0.243}, "r2SCAN": {"vacuum_step_hafnia_less_silica_eV": -0.557, "slab_gap_eV": 4.029, "highest_filled_state_shares": {"Si": 0.0, "O": 0.95, "Hf": 0.05, "Ba": 0.0, "Ge": 0.0}, "lowest_empty_state_shares": {"Si": 0.02, "O": 0.57, "Hf": 0.2, "Ba": 0.02, "Ge": 0.19}, "threshold_shift_V": -1.308, "largest_force_left_eV_per_angstrom": 0.106, "dopants": {"Ba": {"effective_coordination_number": 7.64, "oxygen_bond_angstrom": 2.856, "share_of_its_oxygens_on_Si": 0.5, "share_of_its_oxygens_on_Hf": 0.56}, "Ge": {"effective_coordination_number": 4.27, "oxygen_bond_angstrom": 1.778, "share_of_its_oxygens_on_Si": 0.29, "share_of_its_oxygens_on_Hf": 0.62}}, "Si_O_Si_bridges": 42, "oxygens_on_one_Si": 12, "O_O_bonds": 0}, "structure_from_the_learned_potentials": {"cell_angstrom": [10.5, 10.5, 29.0], "elements": "Si O O O O Si O Si O O O O O O O O Si O O O O Si Si O Si Si Si Si O O O O O O O O O Si O O O Si Si O O O Si O Si Si Si Si O O Si O O O O O O O Si Si O O Si Si O Si O O O O O O O Hf O O O O O O Hf Hf Hf Hf Hf Hf Hf O O Hf Hf Hf Hf Hf Hf Hf Hf Hf Hf O O O O O Hf O O O Hf O O Hf O O O O O O O O O O O O O Hf O O Hf O O O O O Hf O O O O O O O O O O O Ba O Ge Ge O O O O O Ge O Ge Ba Ge O Ge", "tags": "0000011001100101111111111000100010000001101111100111010010010100111111102211121211121211122221211111122122122111212211122212221222112222111221121111111111111111111111", "positions_angstrom": [[9.438, 1.567, 7.218], [3.667, 6.087, 7.378], [10.252, 8.343, 5.598], [7.912, 2.169, 7.371], [0.241, 3.894, 8.499], [1.118, 7.146, 11.114], [2.543, 5.731, 13.579], [0.986, 3.529, 7.126], [6.335, 0.138, 7.133], [4.407, 5.661, 11.826], [4.055, 1.413, 11.211], [3.45, 8.221, 8.901], [4.907, 9.695, 5.241], [9.2, 4.196, 10.595], [9.073, 8.654, 8.097], [2.65, 7.471, 11.491], [3.506, 6.722, 12.689], [5.854, 10.062, 10.271], [0.911, 5.639, 10.49], [1.578, 2.131, 10.459], [0.437, 7.352, 12.583], [5.632, 6.158, 10.907], [7.648, 1.997, 12.922], [4.201, 7.787, 13.674], [10.209, 4.973, 9.581], [6.342, 1.71, 7.488], [2.511, 9.424, 8.311], [1.383, 8.343, 5.801], [7.103, 9.546, 12.781], [2.467, 2.821, 7.248], [5.47, 8.047, 7.181], [5.261, 2.635, 6.672], [5.662, 1.845, 16.861], [9.355, 0.16, 6.438], [1.267, 4.969, 6.452], [10.402, 2.577, 6.362], [9.43, 6.233, 8.838], [3.481, 10.419, 5.653], [10.253, 1.352, 8.612], [1.83, 10.332, 9.413], [5.337, 6.469, 9.352], [2.72, 5.62, 6.131], [1.908, 4.23, 13.607], [7.798, 3.629, 12.885], [5.834, 1.847, 9.084], [1.579, 0.953, 12.729], [10.445, 0.564, 12.569], [7.583, 8.795, 5.852], [6.082, 9.27, 6.317], [5.582, 1.164, 10.551], [2.566, 1.905, 11.743], [9.39, 7.781, 9.373], [2.229, 6.995, 5.367], [8.228, 8.196, 10.403], [9.071, 9.065, 6.508], [2.196, 9.582, 5.082], [2.745, 3.237, 12.647], [1.453, 8.596, 7.407], [3.56, 4.339, 5.465], [6.016, 7.538, 11.686], [3.37, 10.364, 7.293], [0.34, 8.096, 10.058], [4.518, 7.212, 8.19], [3.714, 2.834, 6.151], [10.153, 9.909, 13.631], [8.688, 6.003, 12.499], [9.407, 9.565, 15.064], [8.125, 4.694, 11.719], [10.289, 0.228, 10.987], [0.698, 0.905, 9.824], [6.711, 1.648, 11.63], [3.457, 1.497, 5.222], [0.295, 9.797, 21.891], [3.8, 2.023, 22.099], [0.097, 3.259, 18.131], [6.874, 4.48, 16.7], [6.793, 9.536, 17.951], [7.298, 0.551, 23.48], [5.465, 3.733, 19.214], [7.294, 9.797, 21.893], [3.92, 6.186, 18.343], [9.016, 6.836, 17.062], [2.091, 3.319, 20.236], [5.546, 6.958, 23.911], [8.603, 7.233, 18.924], [3.798, 0.55, 23.478], [0.347, 4.688, 19.723], [5.478, 7.85, 18.204], [6.298, 8.177, 14.129], [2.046, 8.388, 22.376], [9.047, 3.142, 22.395], [9.045, 4.516, 23.865], [2.048, 1.701, 23.915], [6.838, 0.451, 16.036], [5.547, 8.388, 22.375], [6.962, 10.274, 19.876], [3.673, 4.632, 19.671], [1.865, 1.995, 18.598], [2.617, 5.114, 16.508], [3.7, 10.229, 19.711], [0.206, 9.874, 19.776], [7.296, 5.808, 23.49], [3.796, 5.808, 23.489], [5.47, 8.763, 20.173], [9.046, 6.957, 23.911], [5.545, 9.762, 23.842], [0.151, 0.848, 18.31], [2.044, 4.516, 23.864], [5.548, 3.14, 22.396], [3.617, 8.769, 18.209], [2.907, 3.756, 17.952], [9.269, 1.656, 12.851], [0.296, 5.807, 23.488], [6.758, 6.639, 18.982], [3.795, 4.548, 21.91], [0.297, 0.551, 23.478], [1.92, 0.688, 20.153], [2.061, 5.893, 20.112], [10.353, 6.02, 15.098], [0.296, 4.549, 21.909], [5.546, 4.516, 23.864], [7.297, 4.55, 21.909], [0.163, 8.794, 15.765], [0.297, 2.026, 22.1], [9.049, 9.76, 23.843], [2.045, 6.957, 23.909], [5.38, 0.88, 19.898], [3.797, 7.271, 22.094], [0.296, 7.271, 22.092], [9.047, 8.387, 22.376], [8.911, 0.39, 15.868], [9.346, 3.249, 20.262], [2.048, 3.14, 22.395], [9.048, 1.7, 23.917], [7.296, 7.271, 22.093], [7.299, 2.026, 22.101], [9.434, 5.941, 20.006], [8.816, 0.671, 19.876], [2.131, 7.357, 18.716], [5.55, 1.7, 23.918], [2.048, 9.763, 23.844], [2.028, 8.696, 20.254], [8.934, 8.747, 20.231], [3.792, 9.796, 21.89], [6.638, 6.121, 14.233], [7.939, 2.35, 17.86], [0.89, 5.746, 17.844], [0.305, 8.318, 18.399], [1.791, 3.832, 15.185], [4.358, 4.951, 15.689], [9.295, 3.507, 15.636], [3.201, 0.781, 17.936], [10.186, 6.03, 13.378], [0.154, 7.168, 16.529], [5.714, 7.327, 16.274], [6.798, 5.068, 10.901], [8.092, 8.642, 14.978], [2.061, 7.186, 16.432], [0.353, 4.39, 13.106], [9.344, 2.096, 18.927], [5.532, 9.77, 15.196], [6.299, 3.157, 17.792], [2.943, 9.501, 15.531], [5.937, 5.642, 15.726], [7.085, 1.641, 14.376], [6.894, 8.987, 11.183]]}, "structure_after_r2SCAN": {"cell_angstrom": [10.5, 10.5, 29.0], "elements": "Si O O O O Si O Si O O O O O O O O Si O O O O Si Si O Si Si Si Si O O O O O O O O O Si O O O Si Si O O O Si O Si Si Si Si O O Si O O O O O O O Si Si O O Si Si O Si O O O O O O O Hf O O O O O O Hf Hf Hf Hf Hf Hf Hf O O Hf Hf Hf Hf Hf Hf Hf Hf Hf Hf O O O O O Hf O O O Hf O O Hf O O O O O O O O O O O O O Hf O O Hf O O O O O Hf O O O O O O O O O O O Ba O Ge Ge O O O O O Ge O Ge Ba Ge O Ge", "tags": "0000011001100101111111111000100010000001101111100111010010010100111111102211121211121211122221211111122122122111212211122212221222112222111221121111111111111111111111", "positions_angstrom": [[9.438, 1.567, 7.218], [3.667, 6.087, 7.378], [10.252, 8.343, 5.598], [7.912, 2.169, 7.371], [0.241, 3.894, 8.499], [1.138, 7.09, 11.083], [2.556, 5.587, 13.507], [0.986, 3.529, 7.126], [6.335, 0.138, 7.133], [4.413, 5.557, 11.742], [4.072, 1.26, 11.151], [3.45, 8.221, 8.901], [4.907, 9.695, 5.241], [9.188, 4.12, 10.531], [9.073, 8.654, 8.097], [2.673, 7.385, 11.46], [3.518, 6.592, 12.636], [5.896, 9.957, 10.209], [0.912, 5.593, 10.457], [1.598, 2.098, 10.428], [0.443, 7.243, 12.545], [5.651, 6.068, 10.858], [7.665, 1.867, 12.885], [4.234, 7.629, 13.624], [10.192, 4.956, 9.568], [6.342, 1.71, 7.488], [2.511, 9.424, 8.311], [1.383, 8.343, 5.801], [7.077, 9.456, 12.767], [2.467, 2.821, 7.248], [5.47, 8.047, 7.181], [5.261, 2.635, 6.672], [5.698, 1.586, 16.767], [9.355, 0.16, 6.438], [1.267, 4.969, 6.452], [10.402, 2.577, 6.362], [9.43, 6.233, 8.838], [3.481, 10.419, 5.653], [10.253, 1.352, 8.612], [1.827, 10.313, 9.414], [5.361, 6.448, 9.316], [2.72, 5.62, 6.131], [1.944, 4.076, 13.503], [7.804, 3.497, 12.818], [5.835, 1.799, 9.076], [1.598, 0.855, 12.658], [10.466, 0.462, 12.526], [7.583, 8.795, 5.852], [6.082, 9.27, 6.317], [5.604, 1.05, 10.51], [2.602, 1.794, 11.679], [9.426, 7.777, 9.366], [2.229, 6.995, 5.367], [8.301, 8.173, 10.433], [9.071, 9.065, 6.508], [2.196, 9.582, 5.082], [2.843, 3.111, 12.575], [1.453, 8.596, 7.407], [3.56, 4.339, 5.465], [6.074, 7.427, 11.646], [3.37, 10.364, 7.293], [0.39, 8.067, 10.032], [4.518, 7.212, 8.19], [3.714, 2.834, 6.151], [10.199, 9.768, 13.544], [8.722, 5.874, 12.441], [9.467, 9.374, 14.973], [8.118, 4.583, 11.67], [10.269, 0.193, 10.94], [0.695, 0.888, 9.809], [6.742, 1.512, 11.585], [3.457, 1.497, 5.222], [0.346, 9.527, 21.742], [3.85, 1.753, 21.95], [0.15, 3.007, 17.968], [6.919, 4.225, 16.541], [6.874, 9.266, 17.821], [7.349, 0.281, 23.33], [5.523, 3.491, 19.082], [7.344, 9.527, 21.743], [3.981, 5.94, 18.204], [9.069, 6.604, 16.925], [2.148, 3.057, 20.088], [5.596, 6.688, 23.761], [8.638, 6.973, 18.783], [3.848, 0.28, 23.329], [0.398, 4.428, 19.58], [5.533, 7.586, 18.073], [6.326, 7.987, 14.071], [2.097, 8.118, 22.226], [9.097, 2.872, 22.246], [9.095, 4.246, 23.715], [2.098, 1.431, 23.766], [6.912, 0.219, 15.966], [5.597, 8.118, 22.226], [7.03, 10.011, 19.744], [3.72, 4.376, 19.532], [1.922, 1.74, 18.455], [2.658, 4.884, 16.382], [3.757, 9.974, 19.58], [0.258, 9.613, 19.631], [7.346, 5.538, 23.34], [3.846, 5.538, 23.34], [5.528, 8.497, 20.028], [9.096, 6.687, 23.761], [5.595, 9.492, 23.693], [0.216, 0.584, 18.166], [2.095, 4.246, 23.715], [5.598, 2.87, 22.247], [3.68, 8.521, 18.08], [2.954, 3.514, 17.808], [9.3, 1.55, 12.86], [0.346, 5.537, 23.339], [6.803, 6.363, 18.834], [3.845, 4.278, 21.761], [0.348, 0.281, 23.329], [1.98, 0.434, 20.01], [2.118, 5.633, 19.968], [10.431, 5.79, 14.994], [0.346, 4.279, 21.759], [5.596, 4.246, 23.714], [7.347, 4.28, 21.76], [0.209, 8.564, 15.638], [0.347, 1.756, 21.95], [9.1, 9.49, 23.694], [2.096, 6.687, 23.759], [5.445, 0.611, 19.766], [3.847, 7.001, 21.944], [0.346, 7.001, 21.942], [9.097, 8.117, 22.226], [8.994, 0.2, 15.785], [9.415, 2.976, 20.11], [2.099, 2.87, 22.246], [9.098, 1.43, 23.768], [7.346, 7.001, 21.943], [7.349, 1.756, 21.951], [9.482, 5.672, 19.837], [8.873, 0.412, 19.725], [2.198, 7.106, 18.586], [5.6, 1.43, 23.768], [2.098, 9.493, 23.694], [2.083, 8.439, 20.112], [8.99, 8.484, 20.083], [3.842, 9.526, 21.741], [6.646, 5.918, 14.069], [7.986, 2.101, 17.719], [0.955, 5.496, 17.704], [0.368, 8.068, 18.251], [1.816, 3.606, 15.054], [4.394, 4.722, 15.534], [9.376, 3.238, 15.518], [3.258, 0.532, 17.794], [10.239, 5.86, 13.284], [0.218, 6.943, 16.422], [5.793, 7.07, 16.14], [6.797, 4.959, 10.842], [8.138, 8.471, 14.882], [2.123, 6.968, 16.316], [0.411, 4.233, 12.946], [9.408, 1.833, 18.768], [5.575, 9.552, 15.162], [6.35, 2.92, 17.657], [2.988, 9.374, 15.51], [5.982, 5.387, 15.564], [7.116, 1.487, 14.332], [6.919, 8.906, 11.167]]}, "run_times": ["melt and quench of 2 cells with the learned potential PET-MAD, 64 runs (166 atoms): 2,185 to 6,612 s each on 4 vCPUs (AMD EPYC, Intel Xeon).", "r²SCAN relaxation, 128 runs (166 atoms): 106 to 1,053 s each on 16 vCPUs (AMD EPYC, Intel Xeon).", "HSE06 single point, 4 runs (166 atoms): 388 to 528 s each on 16 vCPUs (AMD EPYC)."]}